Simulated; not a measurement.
{"material": "Pm-3m Pd₃Sn(100) on P6/mmm TaB₂(10-12)", "family": "joints between two conductors", "design": {"substrate": "TaB2", "film": "Pd3Sn", "fit": 1}, "method": "One abrupt interface between two stoichiometric slabs in vacuum, at 0 K, with the film strained to the substrate. Indices are on the axes of each space group's standard setting. Each crystal was relaxed beforehand in r²SCAN+rVV10 in VASP. The learned potential PET-MAD ranked its faces and endings, and with D3 chose the arrangement, and but for magnetic metals and some other magnets set the film's thinning and inner displacements and each slab's far face, which DFT holds as they are. r²SCAN+rVV10 in our DFT code (PAW, 480 eV, dipole correction) relaxed up to 6 Å on each side of the interface, and the same atoms of each slab alone, for up to three pairs of endings. The values are those of the pair with the highest work of separation less the cost of its two cuts, which is the potential's less what the bare slabs gain in DFT.", "check_against_measurements": {"summary": "The works were compared with published values for 30 pairs. The 6 pairs of solid elements, whose values rest on estimated surface energies, were 0.27 J/m² off (root mean square), but the 24 of a metal on a carbide, nitride or boride, mostly measured as liquid drops and then raised by 28% (the median by which the solid metals' calculated surface energies exceed their liquids' measured surface tensions), were 1.3 J/m² too high on average, and their differences hardly beat predicting none (1.15 against 1.26 J/m²). The work functions of 41 faces, nearly all of elements, were 0.31 eV off, and 0.11 eV too low on average. Works between other compounds, and the distance, are unchecked. About a fifth of the library was added after this comparison: most of its magnets, ordered alloys and semimetals, every crystal of over 24 atoms, and those with Pr, Nd or a noble gas.", "properties": {"work of separation": {"bar": "missed, with an error in a change of 1.18 J/m², against a bar of 0.45 and 1.44 for predicting no change", "least_change_taken_as_resolved": "1.45 J/m²"}, "contact potential": {"bar": "missed, with an error in a change of 0.41 eV, against a bar of 0.30 and 0.82 for predicting no change", "least_change_taken_as_resolved": "0.45 eV"}}}, "warnings": ["Nothing tests how far the two crystals would react in time, or whether this interface could be grown. Other faces, endings or oxygen contents can give very different values."], "substrate": {"formula": "TaB2", "space_group": "P6/mmm", "lattice_lengths_A": [3.082, 3.082, 3.31], "face": "(10-12)", "cells_in_the_ending": 1, "outer_planes_before_relaxing": "Ta, B at 0.5 Å, B at 0.9 Å, Ta at 1.4 Å", "on_the_relaxed_bare_face": "each element's outermost atom lies at a depth of 0.0 Å for Ta and 0.3 Å for B", "bare_work_function_eV": 4.06}, "film": {"formula": "Pd3Sn", "space_group": "Pm-3m", "lattice_lengths_A": [3.993, 3.993, 3.993], "face": "(100)", "cells_in_the_ending": 1, "outer_planes_before_relaxing": "Pd₂, PdSn at 2.0 Å", "on_the_relaxed_bare_face": "each element's outermost atom lies at a depth of 0.0 Å for Pd and 1.9 Å for Sn", "note": "The lattice lengths are the unstrained crystal's, and the bare levels the strained film's.", "bare_work_function_eV": 4.99}, "fit": "5 cells of Pd₃Sn(100) on 4 of TaB₂(10-12), with [02-1] along [5-4-1-3], in 77.4 Å² and 156 atoms; the film is strained by −0.5% and −2.4% in the plane and +1.7% along its normal", "values": {"work_of_separation_J_per_m2": 4.22, "shortest_distance_across_A": 2.14, "contact_potential_eV": 0.93}, "standard_errors": {}, "definitions": {"work_of_separation_J_per_m2": "The energy to part the interface into two relaxed slabs, with the film still strained.", "shortest_distance_across_A": "The shortest distance between an atom of the substrate and one of the film.", "contact_potential_eV": "The film's work function less the substrate's, on the bare faces that join."}, "search": ["the learned potential PET-MAD, with D3's dispersion, relaxed 32 placings of 4 pairs of endings, and has a work of separation of 4.27 J/m² for this one", "TaB₂ ends, before relaxing and in one cell of its face, in Ta, B at 0.5 Å, B at 0.9 Å, Ta at 1.4 Å", "Pd₃Sn ends, before relaxing and in one cell of its face, in Pd₂, PdSn at 2.0 Å"], "other_endings": ["in the same DFT with TaB₂ ending in B, B at 0.5 Å, Ta at 0.9 Å, B at 1.4 Å, which ranks 0.68 J/m² behind: contact potential −0.02 eV and work of separation 3.56 J/m², with a bare work function of 5.01 eV for TaB₂ and Pd–B nearest across (its joined cell's furthest atom, of Pd, moved 0.33 Å)", "in the same DFT with Pd₃Sn ending in PdSn, Pd₂ at 2.0 Å, which ranks 1.32 J/m² behind: contact potential +0.08 eV and work of separation 2.88 J/m², with a bare work function of 4.14 eV for Pd₃Sn and Pd–B nearest across (its joined cell's furthest atom, of Pd, moved 0.73 Å)"], "bonding": "shortest distance across 2.14 Å (Pd–B, the film's atom first); contacts within 1.17 times their covalent radii and 0.7 Å of both atoms' shortest: Pd–B 5.2 per nm² at 2.14–2.16 Å, Pd–Ta 18.1 per nm² at 2.51–3.17 Å", "structure": {"cell_A": [[6.164, 6.281, 0.0], [-6.164, 6.281, 0.0], [0.0, 0.0, 35.84]], "symbols": "B B Ta B B Ta B B Ta B B Ta B B Ta B B Ta B B Ta B B Ta B B Ta B B Ta B B Ta B B Ta B B Ta B B Ta B B Ta B B Ta B B Ta B B Ta B B Ta B B Ta B B Ta B B Ta B B Ta B B Ta B B Ta B B Ta B B Ta B B Ta B B Ta B B Ta B B Ta B B Ta Pd Sn Pd Pd Pd Sn Pd Pd Pd Sn Pd Pd Pd Sn Pd Pd Pd Sn Pd Pd Pd Sn Pd Pd Pd Sn Pd Pd Pd Sn Pd Pd Pd Sn Pd Pd Pd Sn Pd Pd Pd Sn Pd Pd Pd Sn Pd Pd Pd Sn Pd Pd Pd Sn Pd Pd Pd Sn Pd Pd", "substrate_atoms": 96, "positions_from_the_learned_potential_A": [[0.0, 10.73, 6.74], [4.62, 5.24, 6.99], [-1.54, 9.26, 7.56], [-1.54, 6.8, 7.79], [-3.08, 7.55, 8.24], [0.0, 11.49, 8.92], [0.0, 9.07, 9.35], [-1.54, 9.86, 9.81], [-1.54, 7.48, 10.25], [4.62, 5.12, 10.75], [3.08, 5.88, 11.21], [0.0, 9.77, 11.66], [0.0, 7.38, 12.13], [-1.54, 8.13, 12.6], [4.62, 5.74, 13.07], [-1.54, 9.64, 13.54], [3.08, 4.12, 14.01], [-0.0, 8.03, 14.46], [-0.0, 11.94, 14.94], [-1.55, 6.43, 15.39], [-1.53, 10.31, 15.86], [-1.56, 7.99, 16.43], [-3.09, 8.69, 16.87], [-3.11, 6.31, 17.12], [3.08, 4.45, 6.74], [1.54, 5.24, 6.99], [1.54, 2.97, 7.56], [-4.62, 6.8, 7.79], [0.0, 1.27, 8.24], [3.08, 5.21, 8.92], [-3.08, 9.07, 9.35], [1.54, 3.58, 9.81], [-4.62, 7.48, 10.25], [1.54, 5.12, 10.75], [0.0, 5.88, 11.21], [3.08, 3.49, 11.66], [-3.08, 7.38, 12.13], [1.54, 1.85, 12.6], [1.54, 5.74, 13.07], [1.54, 3.36, 13.54], [-0.01, 4.13, 14.0], [-3.08, 8.02, 14.47], [3.08, 5.64, 14.92], [-4.62, 6.43, 15.37], [1.52, 4.02, 15.83], [1.55, 1.7, 16.39], [-0.0, 2.43, 16.79], [0.02, 0.14, 17.13], [-3.08, 4.45, 6.74], [-4.62, 5.24, 6.99], [1.54, 9.26, 7.56], [1.54, 6.8, 7.79], [0.0, 7.55, 8.24], [-3.08, 5.21, 8.92], [3.08, 9.07, 9.35], [1.54, 9.86, 9.81], [1.54, 7.48, 10.25], [-4.62, 5.12, 10.75], [0.0, 12.16, 11.21], [-3.08, 3.49, 11.66], [3.08, 7.38, 12.13], [1.54, 8.13, 12.6], [-4.62, 5.74, 13.07], [1.54, 9.64, 13.54], [-0.0, 10.41, 14.0], [3.09, 8.02, 14.47], [-3.08, 5.64, 14.92], [1.54, 6.42, 15.38], [1.52, 10.3, 15.83], [1.56, 7.98, 16.39], [-0.0, 8.71, 16.78], [0.0, 6.44, 17.14], [0.0, 4.45, 6.74], [-1.54, 5.24, 6.99], [-1.54, 2.97, 7.56], [4.62, 6.8, 7.79], [3.08, 7.55, 8.24], [0.0, 5.21, 8.92], [0.0, 2.79, 9.35], [-1.54, 3.58, 9.81], [4.62, 7.48, 10.25], [-1.54, 5.12, 10.75], [-3.08, 5.88, 11.21], [-0.0, 3.49, 11.66], [-0.0, 1.1, 12.13], [-1.54, 1.85, 12.6], [-1.54, 5.74, 13.07], [-1.54, 3.36, 13.55], [-3.08, 4.12, 14.01], [-0.0, 1.75, 14.46], [-0.0, 5.65, 14.94], [4.62, 6.43, 15.39], [-1.54, 4.03, 15.87], [-1.55, 1.7, 16.43], [3.08, 8.69, 16.85], [3.08, 6.3, 17.13], [-1.52, 3.21, 29.1], [-2.75, 5.72, 29.07], [-0.9, 5.09, 27.1], [-3.36, 3.84, 27.1], [-1.52, 3.21, 25.08], [-2.75, 5.72, 25.05], [-0.88, 5.1, 23.06], [-3.37, 3.85, 23.08], [-1.55, 3.24, 21.09], [-2.69, 5.71, 21.04], [-1.0, 4.99, 18.98], [-3.4, 3.88, 18.44], [-3.98, 8.24, 29.1], [0.95, 4.47, 29.07], [2.8, 3.84, 27.1], [0.33, 2.58, 27.1], [-3.98, 8.24, 25.08], [0.95, 4.46, 25.05], [2.79, 3.85, 23.08], [0.33, 2.57, 23.06], [-3.98, 8.33, 21.02], [0.95, 4.41, 20.99], [2.78, 3.88, 18.45], [0.37, 2.59, 18.89], [3.42, 5.72, 29.1], [2.18, 8.23, 29.07], [4.03, 7.61, 27.1], [1.57, 6.35, 27.1], [3.41, 5.72, 25.08], [2.18, 8.23, 25.05], [4.01, 7.6, 23.05], [1.57, 6.35, 23.0], [3.46, 5.64, 21.04], [2.19, 8.28, 21.0], [4.05, 7.73, 19.08], [1.55, 6.31, 19.26], [0.95, 10.75, 29.1], [-0.28, 0.7, 29.07], [-4.6, 6.35, 27.1], [-0.9, 11.38, 27.1], [0.95, 10.75, 25.08], [-0.28, 0.7, 25.05], [-4.6, 6.35, 22.98], [-0.88, 11.37, 23.05], [0.96, 10.64, 21.01], [-0.35, 0.73, 21.03], [-4.59, 6.32, 19.29], [-0.98, 11.29, 18.97], [-0.28, 6.98, 29.1], [-1.52, 9.49, 29.07], [0.33, 8.86, 27.1], [-2.13, 7.61, 27.1], [-0.29, 6.98, 25.08], [-1.52, 9.49, 25.05], [0.33, 8.85, 23.07], [-2.15, 7.61, 23.06], [-0.33, 7.02, 21.06], [-1.52, 9.49, 21.04], [0.37, 8.89, 18.87], [-2.09, 7.7, 19.05]], "relaxed_positions_A": [[0.0, 10.73, 6.74], [4.62, 5.24, 6.99], [-1.54, 9.26, 7.56], [-1.54, 6.8, 7.79], [-3.08, 7.55, 8.24], [0.0, 11.49, 8.92], [0.0, 9.07, 9.35], [-1.54, 9.86, 9.81], [-1.54, 7.48, 10.25], [4.62, 5.12, 10.75], [3.08, 5.88, 11.21], [0.0, 9.77, 11.66], [0.0, 7.38, 12.13], [-1.54, 8.14, 12.6], [4.62, 5.74, 13.08], [-1.54, 9.67, 13.54], [3.08, 4.13, 14.02], [-0.0, 8.05, 14.42], [-0.01, 11.96, 14.96], [-1.55, 6.45, 15.4], [-1.55, 10.35, 15.85], [-1.55, 8.03, 16.44], [-3.09, 8.73, 16.86], [-3.1, 6.37, 17.15], [3.08, 4.45, 6.74], [1.54, 5.24, 6.99], [1.54, 2.97, 7.56], [-4.62, 6.8, 7.79], [0.0, 1.27, 8.24], [3.08, 5.21, 8.92], [-3.08, 9.07, 9.35], [1.54, 3.58, 9.81], [-4.62, 7.48, 10.25], [1.54, 5.12, 10.75], [0.0, 5.88, 11.21], [3.08, 3.49, 11.66], [-3.08, 7.39, 12.14], [1.54, 1.85, 12.6], [1.54, 5.74, 13.08], [1.54, 3.38, 13.54], [-0.01, 4.13, 14.01], [-3.08, 8.05, 14.44], [3.08, 5.68, 14.93], [-4.63, 6.45, 15.39], [1.52, 4.06, 15.81], [1.55, 1.75, 16.4], [-0.0, 2.47, 16.78], [0.0, 0.18, 17.17], [-3.08, 4.45, 6.74], [-4.62, 5.24, 6.99], [1.54, 9.26, 7.56], [1.54, 6.8, 7.79], [0.0, 7.55, 8.24], [-3.08, 5.21, 8.92], [3.08, 9.07, 9.35], [1.54, 9.86, 9.81], [1.54, 7.48, 10.25], [-4.62, 5.12, 10.75], [0.0, 12.16, 11.21], [-3.08, 3.49, 11.66], [3.08, 7.39, 12.13], [1.54, 8.14, 12.59], [-4.62, 5.74, 13.08], [1.54, 9.67, 13.54], [-0.01, 10.41, 14.01], [3.09, 8.04, 14.43], [-3.09, 5.68, 14.93], [1.54, 6.45, 15.38], [1.53, 10.34, 15.81], [1.55, 8.02, 16.4], [-0.0, 8.74, 16.78], [0.0, 6.46, 17.15], [0.0, 4.45, 6.74], [-1.54, 5.24, 6.99], [-1.54, 2.97, 7.56], [4.62, 6.8, 7.79], [3.08, 7.55, 8.24], [0.0, 5.21, 8.92], [0.0, 2.79, 9.35], [-1.54, 3.58, 9.81], [4.62, 7.48, 10.25], [-1.54, 5.12, 10.75], [-3.08, 5.88, 11.21], [0.0, 3.49, 11.66], [-0.0, 1.1, 12.14], [-1.54, 1.85, 12.6], [-1.54, 5.74, 13.08], [-1.54, 3.39, 13.54], [-3.09, 4.13, 14.02], [-0.0, 1.77, 14.42], [-0.01, 5.68, 14.95], [4.62, 6.45, 15.4], [-1.54, 4.06, 15.86], [-1.55, 1.74, 16.43], [3.08, 8.72, 16.84], [3.07, 6.37, 17.13], [-1.49, 3.21, 29.15], [-2.73, 5.72, 29.11], [-0.88, 5.09, 27.14], [-3.34, 3.84, 27.15], [-1.5, 3.21, 25.12], [-2.73, 5.72, 25.09], [-0.86, 5.1, 23.1], [-3.35, 3.85, 23.11], [-1.52, 3.24, 21.11], [-2.67, 5.71, 21.09], [-0.98, 5.04, 19.02], [-3.35, 3.9, 18.39], [-3.96, 8.24, 29.15], [0.97, 4.46, 29.11], [2.82, 3.84, 27.14], [0.36, 2.58, 27.15], [-3.96, 8.23, 25.12], [0.97, 4.46, 25.09], [2.81, 3.85, 23.11], [0.35, 2.57, 23.1], [-3.95, 8.32, 21.06], [0.96, 4.4, 21.05], [2.82, 3.92, 18.39], [0.41, 2.63, 18.89], [3.44, 5.72, 29.15], [2.2, 8.23, 29.11], [4.05, 7.6, 27.14], [1.59, 6.35, 27.15], [3.43, 5.72, 25.12], [2.2, 8.23, 25.09], [4.04, 7.6, 23.09], [1.59, 6.35, 23.03], [3.49, 5.62, 21.07], [2.22, 8.26, 21.04], [4.09, 7.7, 19.13], [1.57, 6.29, 19.28], [0.97, 10.75, 29.15], [-0.26, 0.7, 29.11], [-4.58, 6.35, 27.14], [-0.88, 11.37, 27.15], [0.97, 10.75, 25.12], [-0.26, 0.69, 25.09], [-4.58, 6.35, 23.04], [-0.86, 11.37, 23.11], [0.98, 10.65, 21.06], [-0.31, 0.72, 21.07], [-4.57, 6.31, 19.3], [-0.92, 11.27, 18.98], [-0.26, 6.98, 29.15], [-1.49, 9.49, 29.11], [0.36, 8.86, 27.14], [-2.11, 7.61, 27.15], [-0.26, 6.98, 25.12], [-1.5, 9.49, 25.09], [0.36, 8.85, 23.11], [-2.13, 7.61, 23.11], [-0.31, 7.03, 21.08], [-1.48, 9.49, 21.11], [0.45, 8.9, 18.89], [-2.05, 7.76, 19.06]], "largest_force_eV_per_A": 0.032}, "run_times": ["structure search with the learned potential PET-MAD and D3 (156 atoms): 198 s on 16 vCPUs (Intel Xeon).", "r²SCAN+rVV10 relaxation of a slab in our DFT code, 7 runs (60 to 156 atoms): 43 to 359 s each on 16 vCPUs (AMD EPYC, Intel Xeon).", "r²SCAN+rVV10 single point of a slab in our DFT code, 7 runs (60 to 156 atoms): 28 to 434 s each on 16 vCPUs (AMD EPYC)."]}